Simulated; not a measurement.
{"material": "Pd₂B on CdTe(110)", "family": "metallic compounds on III–V and II–VI semiconductors", "design": {"semiconductor": "CdTe", "face": "(110)", "contact": "Pd2B"}, "name": "Pd₂B on CdTe(110)", "semiconductor": "CdTe", "semiconductor_face": "(110)", "contact": "Pd2B", "contact_structure": "relaxed from COD 1511294", "contact_space_group": "Pnnm", "spin": "none, so any magnetic order is left out", "terminating_element": null, "segregated_element": null, "method": "Periodic cells of alternating semiconductor and contact, each with two interfaces and its own orientation of the contact, which takes the strain. The learned potential PET-MAD chose each cell's endings and arrangement. Our DFT code then relaxed all but the semiconductor's middle in r²SCAN (PAW, 480 eV). A barrier joins r²SCAN's Fermi level to the bulk's HSE06 band edges through the electrostatic potential in that middle, with spin–orbit coupling in the valence edge. It and the interface energy are means of the cell's two interfaces. The interface energy is against the bulk semiconductor and the strained contact, whose strain energy is the learned potential's, at the chemical potentials given, which are in the middle of any range that is left free, and against the pure element for any added atoms. That with no reservoir has each cell at the potentials that favour it least, of those that the two crystals allow. A relaxation has settled once its forces are under 0.12 eV/Å and the next step promises under 0.03 eV, or once they are under 0.35 eV/Å and two steps have gained under 0.03 eV.", "check_against_measurements": {"summary": "This method failed its comparison with measurements on such contacts. Against 47 published barriers of cleanly laid contacts on III–V crystals, nearly all pure metals and two on an antimony-covered face, it was 0.30 eV off (root mean square), and 0.19 eV too low on average. The difference between two contacts on one crystal was 0.22 eV off, which is worse than the 0.17 eV of predicting none, though the difference between two semiconductors under one metal did beat that. These compounds, the ordered alloys and interface energies are unchecked. So these values are this method's, and aren't known to be a real contact's.", "properties": {}}, "notes": ["every interface is clean and at 0 K; the search lets the outer 3 to 4 Å of each crystal mix, which for a reactive metal can take up most or all of the contact, as that may be only 11 Å thick", "the search is short and can miss the lowest arrangement, and the barriers have no image lowering or band bending", "the k-mesh is shifted to leave out the zone's centre, so states at a band's very edge aren't sampled; a negative barrier means that the Fermi level lies in the band, and its size is rough", "VASP supplied the band edges' small steps from the k-mesh to the true extrema, and the spin–orbit shift", "the comparison with measurements above has no II–VI crystal; in a separate one, electron barriers on ZnS, ZnTe and CdTe were nearly 0.4 eV too low"], "electron_barrier_eV": 0.26, "hole_barrier_eV": 0.98, "hse06_band_gap_eV": 1.24, "interface_energy_J_per_m2": 0.52, "interface_energy_with_no_reservoir_J_per_m2": 0.82, "values_are": "means over the cells", "cells_without_a_result": 0, "barrier_standard_error_eV": 0.08, "barrier_standard_error_is": "from the 0.14 eV by which such a contact's cells usually scatter", "chemical_potentials_against_the_elements_eV": {"Cd": -0.57, "Te": -0.57, "Pd": -0.21, "B": -0.43}, "cells": [{"contact_face": "(010)", "contact_strains_percent": [4.2, -1.5], "area_angstrom2": 60.9, "formula": "B16Cd26Pd42Te26", "electron_barrier_eV": 0.28, "hole_barrier_eV": 0.96, "interface_energy_J_per_m2": 0.42, "k_mesh": [4, 4, 1], "largest_force_eV_per_angstrom": 0.03, "relaxation_settled": true, "thickest_mixed_layer_angstrom": 0.2, "contact_atoms": 58, "contact_atoms_over_3.6_angstrom_from_the_semiconductors": 36, "structure_from_the_learned_potential": {"lattice_angstrom": [[4.639, 6.561, 0.0], [-4.639, 6.561, 0.0], [2.374, -1.618, 42.469]], "species": ["Pd", "Pd", "Pd", "Pd", "B", "B", "B", "B", "Pd", "Pd", "Pd", "Pd", "Pd", "Pd", "Pd", "Pd", "Cd", "Te", "Cd", "Pd", "Te", "Cd", "Te", "Te", "Cd", "Cd", "Te", "Te", "Cd", "Te", "Te", "Cd", "Cd", "Te", "Te", "Cd", "Cd", "Te", "Te", "Cd", "Cd", "Te", "Te", "Cd", "Cd", "Te", "Te", "Cd", "Cd", "Te", "Te", "Cd", "Cd", "Te", "Te", "Cd", "Cd", "Cd", "Te", "Te", "Cd", "Cd", "Te", "Te", "Cd", "Te", "Pd", "Cd", "Te", "Cd", "Pd", "Pd", "Pd", "Pd", "Pd", "Pd", "Pd", "Pd", "B", "B", "B", "B", "Pd", "Pd", "Pd", "Pd", "Pd", "Pd", "Pd", "Pd", "B", "B", "B", "B", "Pd", "Pd", "Pd", "Pd", "Pd", "Pd", "Pd", "Pd", "B", "B", "B", "B", "Pd", "Pd", "Pd", "Pd"], "cartesian_positions_angstrom": [[-2.29, 5.243, -18.278], [2.333, 5.256, -18.27], [2.34, 8.525, -18.23], [-2.31, 8.523, -18.215], [3.479, 6.895, -17.415], [-1.145, 6.904, -17.414], [-1.162, 10.151, -17.408], [-1.153, 3.596, -17.393], [-0.013, 11.803, -16.788], [-0.016, 5.254, -16.761], [-0.037, 8.535, -16.658], [-0.058, 1.963, -16.641], [2.179, 3.775, -15.838], [-2.423, 3.767, -15.833], [-2.408, 6.688, -15.818], [2.265, 6.747, -15.782], [-0.653, 11.699, -14.201], [1.113, 1.89, -14.17], [-0.337, 5.898, -14.162], [-0.95, 8.686, -14.032], [1.649, 8.555, -13.932], [-2.12, 9.655, -11.683], [0.134, 4.833, -11.602], [0.021, 11.554, -11.495], [-2.27, 3.385, -11.463], [-0.012, 6.504, -9.305], [-2.294, 8.176, -9.278], [2.26, 8.217, -9.239], [-0.035, 0.112, -9.197], [0.001, 11.496, -6.957], [0.02, 4.904, -6.963], [-2.292, 9.833, -6.959], [-2.317, 3.306, -6.924], [-2.32, 8.201, -4.639], [2.32, 8.201, -4.639], [-4.639, 6.561, -4.639], [0.0, 6.561, -4.639], [0.0, 11.481, -2.32], [0.0, 4.92, -2.32], [-2.32, 9.841, -2.32], [-2.32, 3.28, -2.32], [-2.32, 8.201, 0.0], [2.32, 8.201, 0.0], [-4.639, 6.561, 0.0], [0.0, 6.561, 0.0], [0.0, 11.481, 2.32], [0.0, 4.92, 2.32], [-2.32, 9.841, 2.32], [-2.32, 3.28, 2.32], [-2.32, 8.201, 4.639], [2.32, 8.201, 4.639], [-4.639, 6.561, 4.639], [0.0, 6.561, 4.639], [0.04, 11.469, 6.962], [0.021, 4.938, 6.956], [-2.295, 9.87, 6.925], [-2.272, 3.275, 6.958], [-0.006, 6.675, 9.197], [-2.347, 8.22, 9.238], [2.371, 8.184, 9.279], [0.013, 13.075, 9.301], [-2.216, 9.951, 11.458], [0.073, 4.996, 11.493], [0.178, 11.405, 11.597], [-2.074, 3.114, 11.676], [-2.933, 8.572, 13.932], [-0.894, 2.143, 14.019], [-0.301, 12.471, 14.152], [1.171, 8.475, 14.159], [-0.571, 5.168, 14.203], [-2.316, 6.762, 15.776], [-2.401, 3.802, 15.827], [2.284, 6.716, 15.814], [2.277, 3.802, 15.816], [-0.004, 8.548, 16.63], [0.02, 2.0, 16.642], [0.043, 11.841, 16.752], [0.048, 5.27, 16.789], [-1.105, 3.614, 17.395], [-1.098, 10.183, 17.378], [3.557, 6.931, 17.403], [-1.102, 6.922, 17.407], [2.392, 8.547, 18.21], [-2.24, 8.551, 18.223], [-2.246, 5.282, 18.264], [2.412, 5.271, 18.273], [0.054, 6.938, 19.207], [0.064, 10.168, 19.181], [0.061, 0.381, 19.206], [0.057, 3.604, 19.196], [1.167, 5.272, 19.947], [1.219, 8.554, 19.961], [-3.47, 5.274, 19.95], [1.22, 1.993, 19.97], [2.327, 6.905, 20.748], [-2.318, 3.643, 20.754], [-2.313, 6.905, 20.761], [2.323, 3.643, 20.756], [0.007, 5.263, 21.71], [0.006, 8.567, 21.707], [0.005, 11.824, 21.704], [0.01, 2.004, 21.713], [-1.094, 6.916, 22.496], [-1.149, 10.194, 22.508], [3.539, 6.916, 22.489], [-1.15, 3.632, 22.51], [2.383, 5.301, 23.264], [2.376, 8.527, 23.259], [-2.257, 5.298, 23.266], [-2.253, 8.528, 23.274]]}, "structure_relaxed_in_r2scan": {"lattice_angstrom": [[4.639, 6.561, 0.0], [-4.639, 6.561, 0.0], [2.371, -1.588, 42.443]], "species": ["Pd", "Pd", "Pd", "Pd", "B", "B", "B", "B", "Pd", "Pd", "Pd", "Pd", "Pd", "Pd", "Pd", "Pd", "Cd", "Te", "Cd", "Pd", "Te", "Cd", "Te", "Te", "Cd", "Cd", "Te", "Te", "Cd", "Te", "Te", "Cd", "Cd", "Te", "Te", "Cd", "Cd", "Te", "Te", "Cd", "Cd", "Te", "Te", "Cd", "Cd", "Te", "Te", "Cd", "Cd", "Te", "Te", "Cd", "Cd", "Te", "Te", "Cd", "Cd", "Cd", "Te", "Te", "Cd", "Cd", "Te", "Te", "Cd", "Te", "Pd", "Cd", "Te", "Cd", "Pd", "Pd", "Pd", "Pd", "Pd", "Pd", "Pd", "Pd", "B", "B", "B", "B", "Pd", "Pd", "Pd", "Pd", "Pd", "Pd", "Pd", "Pd", "B", "B", "B", "B", "Pd", "Pd", "Pd", "Pd", "Pd", "Pd", "Pd", "Pd", "B", "B", "B", "B", "Pd", "Pd", "Pd", "Pd"], "cartesian_positions_angstrom": [[-2.289, 5.245, -18.266], [2.333, 5.24, -18.265], [2.347, 8.515, -18.224], [-2.3, 8.516, -18.197], [3.486, 6.883, -17.412], [-1.131, 6.898, -17.376], [-1.151, 10.141, -17.386], [-1.16, 3.591, -17.38], [-0.007, 11.8, -16.78], [-0.016, 5.232, -16.741], [-0.009, 8.528, -16.631], [-0.054, 1.96, -16.627], [2.177, 3.771, -15.837], [-2.415, 3.792, -15.807], [-2.43, 6.705, -15.819], [2.264, 6.725, -15.793], [-0.631, 11.673, -14.205], [1.111, 1.921, -14.157], [-0.388, 5.892, -14.156], [-0.968, 8.658, -13.998], [1.634, 8.536, -13.973], [-2.113, 9.67, -11.685], [0.13, 4.835, -11.585], [0.033, 11.557, -11.483], [-2.268, 3.375, -11.498], [-0.024, 6.513, -9.311], [-2.303, 8.191, -9.273], [2.258, 8.222, -9.251], [-0.041, 0.113, -9.198], [-0.0, 11.499, -6.953], [0.013, 4.914, -6.961], [-2.302, 9.839, -6.963], [-2.32, 3.3, -6.94], [-2.32, 8.201, -4.639], [2.32, 8.201, -4.639], [-4.639, 6.561, -4.639], [0.0, 6.561, -4.639], [0.0, 11.481, -2.32], [0.0, 4.92, -2.32], [-2.32, 9.841, -2.32], [-2.32, 3.28, -2.32], [-2.32, 8.201, 0.0], [2.32, 8.201, 0.0], [-4.639, 6.561, 0.0], [0.0, 6.561, 0.0], [0.0, 11.481, 2.32], [0.0, 4.92, 2.32], [-2.32, 9.841, 2.32], [-2.32, 3.28, 2.32], [-2.32, 8.201, 4.639], [2.32, 8.201, 4.639], [-4.639, 6.561, 4.639], [0.0, 6.561, 4.639], [0.03, 11.478, 6.962], [0.017, 4.941, 6.956], [-2.301, 9.862, 6.941], [-2.284, 3.28, 6.963], [-0.012, 6.673, 9.203], [-2.351, 8.226, 9.256], [2.363, 8.195, 9.278], [0.004, 13.08, 9.312], [-2.222, 9.939, 11.504], [0.077, 4.999, 11.492], [0.173, 11.401, 11.586], [-2.071, 3.118, 11.688], [-2.954, 8.55, 13.987], [-0.919, 2.106, 13.998], [-0.348, 12.456, 14.154], [1.162, 8.49, 14.17], [-0.566, 5.12, 14.22], [-2.31, 6.738, 15.799], [-2.414, 3.789, 15.849], [2.269, 6.722, 15.827], [2.277, 3.816, 15.812], [0.001, 8.542, 16.641], [0.044, 1.993, 16.63], [0.037, 11.832, 16.746], [0.05, 5.278, 16.795], [-1.09, 3.609, 17.385], [-1.102, 10.184, 17.38], [3.56, 6.929, 17.392], [-1.104, 6.916, 17.43], [2.394, 8.547, 18.206], [-2.244, 8.552, 18.228], [-2.255, 5.273, 18.271], [2.408, 5.274, 18.28], [0.051, 6.944, 19.216], [0.059, 10.167, 19.186], [0.06, 0.392, 19.197], [0.056, 3.6, 19.189], [1.159, 5.27, 19.942], [1.226, 8.558, 19.965], [-3.484, 5.276, 19.944], [1.218, 1.994, 19.977], [2.339, 6.905, 20.736], [-2.308, 3.647, 20.739], [-2.314, 6.902, 20.759], [2.325, 3.645, 20.743], [0.013, 5.267, 21.711], [0.015, 8.576, 21.707], [-0.002, 11.83, 21.697], [0.014, 2.015, 21.716], [-1.091, 6.924, 22.488], [-1.166, 10.202, 22.505], [3.536, 6.922, 22.476], [-1.163, 3.637, 22.509], [2.38, 5.316, 23.264], [2.372, 8.527, 23.255], [-2.259, 5.307, 23.252], [-2.261, 8.535, 23.259]]}}, {"contact_face": "(110)", "contact_strains_percent": [4.2, -0.1], "area_angstrom2": 91.3, "formula": "B32Cd42Pd73Te39", "electron_barrier_eV": 0.27, "hole_barrier_eV": 0.98, "interface_energy_J_per_m2": 0.54, "rough_electron_barriers_at_the_semiconductors_upper_and_lower_faces_from_the_field_in_its_middle_eV": [0.19, 0.35], "k_mesh": [4, 2, 1], "largest_force_eV_per_angstrom": 0.051, "relaxation_settled": true, "thickest_mixed_layer_angstrom": 0.2, "contact_atoms": 105, "contact_atoms_over_3.6_angstrom_from_the_semiconductors": 73, "structure_from_the_learned_potential": {"lattice_angstrom": [[0.0, 6.561, 0.0], [-13.917, 0.0, 0.0], [1.796, 0.029, 45.264]], "species": ["Pd", "Pd", "Pd", "Pd", "B", "B", "B", "B", "B", "B", "B", "B", "Pd", "Pd", "Pd", "Pd", "Pd", "Pd", "Pd", "Pd", "Pd", "Pd", "Pd", "Pd", "Cd", "Cd", "Pd", "Te", "Cd", "Cd", "Te", "Te", "Te", "Te", "Cd", "Cd", "Cd", "Te", "Te", "Cd", "Cd", "Te", "Te", "Cd", "Te", "Te", "Te", "Cd", "Cd", "Cd", "Te", "Te", "Te", "Cd", "Cd", "Cd", "Te", "Te", "Te", "Cd", "Cd", "Cd", "Te", "Te", "Te", "Cd", "Cd", "Cd", "Te", "Te", "Te", "Cd", "Cd", "Cd", "Te", "Te", "Te", "Cd", "Cd", "Cd", "Te", "Te", "Te", "Cd", "Cd", "Cd", "Te", "Cd", "Te", "Cd", "Cd", "Te", "Cd", "Cd", "Te", "Cd", "Te", "Te", "Te", "Te", "Cd", "Cd", "Te", "Cd", "Cd", "Cd", "Pd", "Pd", "Pd", "Pd", "Pd", "Pd", "Pd", "Pd", "Pd", "Pd", "Pd", "Pd", "B", "B", "B", "B", "B", "B", "B", "B", "Pd", "Pd", "Pd", "Pd", "Pd", "Pd", "Pd", "Pd", "Pd", "Pd", "Pd", "Pd", "Pd", "Pd", "Pd", "Pd", "B", "B", "B", "B", "B", "B", "B", "B", "Pd", "Pd", "Pd", "Pd", "Pd", "Pd", "Pd", "Pd", "Pd", "Pd", "Pd", "Pd", "Pd", "Pd", "Pd", "Pd", "B", "B", "B", "B", "B", "B", "B", "B", "Pd", "Pd", "Pd", "Pd", "Pd", "Pd", "Pd", "Pd", "Pd", "Pd", "Pd", "Pd"], "cartesian_positions_angstrom": [[-2.541, 1.99, -17.79], [-9.502, 1.932, -17.731], [-9.489, 5.239, -17.707], [-2.549, 5.262, -17.638], [-10.887, 0.307, -17.51], [-10.838, 3.576, -17.485], [-7.425, 1.996, -17.411], [-3.888, 0.354, -17.408], [-0.443, 1.96, -17.43], [-0.445, 5.242, -17.444], [-7.397, 5.271, -17.375], [-3.887, 3.617, -17.374], [-12.248, 5.196, -17.264], [-5.294, 1.987, -17.204], [-12.238, 1.957, -17.188], [-5.238, 5.27, -17.144], [-0.646, 3.62, -16.072], [-0.484, 0.281, -16.068], [-7.444, 0.325, -16.015], [-7.433, 3.666, -16.009], [-10.428, 3.644, -15.486], [-10.635, 0.14, -15.496], [-3.455, 0.581, -15.41], [-3.587, 3.47, -15.34], [-12.609, 5.083, -14.475], [-5.488, 5.418, -14.424], [-12.719, 2.212, -14.289], [-5.934, 2.016, -14.221], [-1.903, 5.312, -14.171], [-8.701, 5.333, -14.093], [-1.486, 1.975, -13.925], [-10.182, 1.822, -13.605], [-0.031, 5.168, -11.722], [-4.605, 4.981, -11.672], [-11.886, 3.156, -11.665], [-6.858, 3.2, -11.566], [-2.26, 3.363, -11.423], [-9.278, 4.739, -11.413], [-11.59, 1.668, -9.27], [-4.641, 6.538, -9.282], [-9.254, 0.032, -9.304], [-6.922, 1.615, -9.245], [-2.32, 1.633, -9.237], [-13.879, 0.054, -9.223], [0.002, 4.915, -6.97], [-9.276, 4.949, -6.966], [-4.636, 4.915, -6.965], [-11.574, 3.298, -6.934], [-6.974, 3.299, -6.936], [-2.32, 3.299, -6.919], [-11.598, 1.64, -4.639], [-6.959, 1.64, -4.639], [-2.32, 1.64, -4.639], [-9.278, 0.0, -4.639], [-4.639, 0.0, -4.639], [0.0, 0.0, -4.639], [-9.278, 4.92, -2.32], [-4.639, 4.92, -2.32], [0.0, 4.92, -2.32], [-6.959, 3.28, -2.32], [-2.32, 3.28, -2.32], [-11.598, 3.28, -2.32], [-6.959, 1.64, 0.0], [-2.32, 1.64, 0.0], [-11.598, 1.64, 0.0], [-4.639, 0.0, 0.0], [0.0, 0.0, 0.0], [-9.278, 0.0, 0.0], [-4.639, 4.92, 2.32], [0.0, 4.92, 2.32], [-9.278, 4.92, 2.32], [-2.32, 3.28, 2.32], [-11.598, 3.28, 2.32], [-6.959, 3.28, 2.32], [-2.32, 1.64, 4.639], [-11.598, 1.64, 4.639], [-6.959, 1.64, 4.639], [0.0, 0.0, 4.639], [-9.278, 0.0, 4.639], [-4.639, 0.0, 4.639], [0.021, 4.942, 6.994], [-9.288, 4.937, 6.974], [-4.607, 4.93, 6.983], [-11.593, 3.28, 6.948], [-6.947, 3.344, 6.882], [-2.285, 3.304, 6.914], [-6.923, 1.599, 9.126], [-9.3, 0.076, 9.257], [-2.273, 1.626, 9.222], [-4.594, 6.574, 9.304], [-13.882, 6.535, 9.345], [-11.622, 1.678, 9.321], [-6.853, 3.375, 11.263], [-2.243, 3.375, 11.387], [-9.268, 4.911, 11.511], [-11.588, 3.245, 11.667], [-4.567, 4.983, 11.692], [-13.86, 5.046, 11.782], [-7.496, 1.942, 13.673], [-1.955, 1.965, 13.958], [-8.681, 5.342, 14.245], [-1.431, 5.326, 14.347], [-11.616, 2.068, 14.356], [-4.754, 5.272, 14.584], [-4.77, 2.009, 14.673], [-11.879, 5.298, 14.714], [-13.804, 3.431, 15.586], [-13.758, 0.593, 15.599], [-6.896, 3.697, 15.602], [-6.821, 0.263, 15.623], [-2.825, 3.656, 16.16], [-9.926, 3.685, 16.169], [-2.863, 0.322, 16.184], [-9.939, 0.329, 16.188], [-5.09, 5.258, 17.333], [-5.067, 1.993, 17.431], [-12.06, 5.286, 17.447], [-12.019, 2.014, 17.458], [-9.9, 5.29, 17.538], [-2.973, 5.27, 17.551], [-9.89, 2.014, 17.557], [-13.433, 3.64, 17.594], [-2.933, 1.996, 17.594], [-13.421, 0.373, 17.606], [-6.474, 3.628, 17.623], [-6.458, 0.346, 17.648], [-0.86, 5.288, 17.764], [-7.815, 1.986, 17.871], [-7.815, 5.272, 17.877], [-0.864, 2.0, 17.97], [-3.129, 0.343, 18.93], [-10.063, 0.369, 18.927], [-3.13, 3.646, 18.922], [-10.06, 3.647, 18.922], [-5.928, 0.344, 19.685], [-12.912, 0.365, 19.67], [-5.941, 3.643, 19.678], [-12.922, 3.643, 19.665], [-8.261, 2.0, 20.701], [-1.32, 2.002, 20.755], [-8.266, 5.281, 20.688], [-1.318, 5.282, 20.662], [-6.15, 1.997, 21.028], [-13.108, 2.005, 21.024], [-6.152, 5.275, 21.044], [-13.119, 5.283, 21.012], [-9.631, 0.36, 20.98], [-2.676, 0.358, 21.001], [-9.629, 3.643, 20.979], [-2.673, 3.643, 20.998], [-4.03, 2.001, 21.305], [-10.983, 2.003, 21.28], [-4.019, 5.277, 21.321], [-10.989, 5.279, 21.281], [-6.353, 0.358, 22.391], [-13.331, 0.354, 22.373], [-6.354, 3.636, 22.39], [-13.328, 3.65, 22.372], [-9.139, 0.346, 23.026], [-2.205, 0.36, 23.071], [-9.141, 3.64, 23.026], [-2.206, 3.647, 23.073], [-11.484, 1.998, 24.093], [-4.523, 2.006, 24.149], [-11.486, 5.275, 24.105], [-4.523, 5.283, 24.145], [-9.359, 1.992, 24.364], [-2.408, 2.009, 24.435], [-9.359, 5.269, 24.388], [-2.4, 5.285, 24.433], [-12.841, 0.358, 24.42], [-5.878, 0.361, 24.449], [-12.84, 3.64, 24.423], [-5.883, 3.643, 24.449], [-7.243, 1.998, 24.716], [-0.281, 2.002, 24.688], [-7.242, 5.282, 24.74], [-0.28, 5.278, 24.757], [-9.592, 0.356, 25.722], [-2.598, 0.364, 25.792], [-9.564, 3.619, 25.731], [-2.592, 3.653, 25.8], [-12.377, 0.359, 26.467], [-5.42, 0.368, 26.508], [-12.361, 3.624, 26.472], [-5.428, 3.658, 26.507]]}, "structure_relaxed_in_r2scan": {"lattice_angstrom": [[0.0, 6.561, 0.0], [-13.917, 0.0, 0.0], [1.882, 0.036, 45.254]], "species": ["Pd", "Pd", "Pd", "Pd", "B", "B", "B", "B", "B", "B", "B", "B", "Pd", "Pd", "Pd", "Pd", "Pd", "Pd", "Pd", "Pd", "Pd", "Pd", "Pd", "Pd", "Cd", "Cd", "Pd", "Te", "Cd", "Cd", "Te", "Te", "Te", "Te", "Cd", "Cd", "Cd", "Te", "Te", "Cd", "Cd", "Te", "Te", "Cd", "Te", "Te", "Te", "Cd", "Cd", "Cd", "Te", "Te", "Te", "Cd", "Cd", "Cd", "Te", "Te", "Te", "Cd", "Cd", "Cd", "Te", "Te", "Te", "Cd", "Cd", "Cd", "Te", "Te", "Te", "Cd", "Cd", "Cd", "Te", "Te", "Te", "Cd", "Cd", "Cd", "Te", "Te", "Te", "Cd", "Cd", "Cd", "Te", "Cd", "Te", "Cd", "Cd", "Te", "Cd", "Cd", "Te", "Cd", "Te", "Te", "Te", "Te", "Cd", "Cd", "Te", "Cd", "Cd", "Cd", "Pd", "Pd", "Pd", "Pd", "Pd", "Pd", "Pd", "Pd", "Pd", "Pd", "Pd", "Pd", "B", "B", "B", "B", "B", "B", "B", "B", "Pd", "Pd", "Pd", "Pd", "Pd", "Pd", "Pd", "Pd", "Pd", "Pd", "Pd", "Pd", "Pd", "Pd", "Pd", "Pd", "B", "B", "B", "B", "B", "B", "B", "B", "Pd", "Pd", "Pd", "Pd", "Pd", "Pd", "Pd", "Pd", "Pd", "Pd", "Pd", "Pd", "Pd", "Pd", "Pd", "Pd", "B", "B", "B", "B", "B", "B", "B", "B", "Pd", "Pd", "Pd", "Pd", "Pd", "Pd", "Pd", "Pd", "Pd", "Pd", "Pd", "Pd"], "cartesian_positions_angstrom": [[-2.551, 1.985, -17.809], [-9.519, 1.935, -17.74], [-9.515, 5.242, -17.712], [-2.565, 5.257, -17.603], [-10.908, 0.308, -17.49], [-10.871, 3.586, -17.467], [-7.432, 1.986, -17.402], [-3.912, 0.345, -17.382], [-0.46, 1.948, -17.447], [-0.453, 5.231, -17.421], [-7.422, 5.262, -17.362], [-3.904, 3.613, -17.363], [-12.271, 5.205, -17.27], [-5.31, 1.978, -17.202], [-12.255, 1.965, -17.2], [-5.268, 5.262, -17.176], [-0.632, 3.591, -16.069], [-0.455, 0.288, -16.073], [-7.42, 0.334, -16.017], [-7.393, 3.64, -16.011], [-10.398, 3.66, -15.488], [-10.622, 0.124, -15.487], [-3.432, 0.582, -15.406], [-3.585, 3.445, -15.342], [-12.662, 5.066, -14.512], [-5.519, 5.404, -14.449], [-12.66, 2.212, -14.29], [-5.9, 2.012, -14.195], [-1.865, 5.289, -14.216], [-8.643, 5.334, -14.089], [-1.438, 1.949, -13.9], [-10.122, 1.827, -13.613], [-0.022, 5.174, -11.657], [-4.587, 4.977, -11.667], [-11.907, 3.144, -11.731], [-6.86, 3.207, -11.606], [-2.242, 3.364, -11.444], [-9.286, 4.724, -11.402], [-11.592, 1.681, -9.281], [-4.64, 6.538, -9.302], [-9.264, 0.036, -9.326], [-6.924, 1.618, -9.264], [-2.324, 1.642, -9.236], [-13.884, 0.064, -9.202], [0.004, 4.914, -6.946], [-9.274, 4.954, -6.962], [-4.641, 4.924, -6.958], [-11.572, 3.296, -6.955], [-6.973, 3.294, -6.964], [-2.328, 3.301, -6.937], [-11.598, 1.64, -4.639], [-6.959, 1.64, -4.639], [-2.32, 1.64, -4.639], [-9.278, 0.0, -4.639], [-4.639, 0.0, -4.639], [0.0, 0.0, -4.639], [-9.278, 4.92, -2.32], [-4.639, 4.92, -2.32], [0.0, 4.92, -2.32], [-6.959, 3.28, -2.32], [-2.32, 3.28, -2.32], [-11.598, 3.28, -2.32], [-6.959, 1.64, 0.0], [-2.32, 1.64, 0.0], [-11.598, 1.64, 0.0], [-4.639, 0.0, 0.0], [0.0, 0.0, 0.0], [-9.278, 0.0, 0.0], [-4.639, 4.92, 2.32], [0.0, 4.92, 2.32], [-9.278, 4.92, 2.32], [-2.32, 3.28, 2.32], [-11.598, 3.28, 2.32], [-6.959, 3.28, 2.32], [-2.32, 1.64, 4.639], [-11.598, 1.64, 4.639], [-6.959, 1.64, 4.639], [0.0, 0.0, 4.639], [-9.278, 0.0, 4.639], [-4.639, 0.0, 4.639], [0.02, 4.947, 6.986], [-9.3, 4.938, 6.96], [-4.61, 4.926, 6.958], [-11.604, 3.27, 6.972], [-6.958, 3.348, 6.89], [-2.285, 3.304, 6.925], [-6.935, 1.598, 9.107], [-9.32, 0.083, 9.252], [-2.289, 1.627, 9.214], [-4.607, 6.575, 9.274], [-13.897, 6.538, 9.357], [-11.634, 1.692, 9.346], [-6.858, 3.376, 11.248], [-2.305, 3.369, 11.395], [-9.256, 4.915, 11.476], [-11.595, 3.27, 11.729], [-4.601, 5.01, 11.643], [-13.919, 5.022, 11.755], [-7.506, 1.947, 13.649], [-1.985, 1.98, 13.977], [-8.731, 5.321, 14.261], [-1.461, 5.306, 14.384], [-11.644, 2.025, 14.367], [-4.734, 5.267, 14.597], [-4.803, 2.006, 14.71], [-11.84, 5.313, 14.788], [-13.803, 3.416, 15.604], [-13.794, 0.593, 15.614], [-6.91, 3.682, 15.624], [-6.846, 0.281, 15.632], [-2.856, 3.643, 16.15], [-9.955, 3.657, 16.187], [-2.9, 0.336, 16.164], [-9.92, 0.349, 16.208], [-5.087, 5.259, 17.337], [-5.055, 1.995, 17.475], [-12.043, 5.289, 17.512], [-12.02, 2.006, 17.44], [-9.893, 5.283, 17.534], [-2.983, 5.271, 17.544], [-9.902, 2.007, 17.583], [-13.424, 3.644, 17.592], [-2.92, 1.995, 17.573], [-13.424, 0.369, 17.598], [-6.464, 3.63, 17.633], [-6.45, 0.344, 17.647], [-0.869, 5.287, 17.728], [-7.816, 1.985, 17.923], [-7.809, 5.274, 17.904], [-0.874, 2.004, 18.018], [-3.125, 0.336, 18.932], [-10.057, 0.358, 18.946], [-3.126, 3.654, 18.927], [-10.048, 3.649, 18.939], [-5.954, 0.352, 19.686], [-12.951, 0.371, 19.667], [-5.971, 3.64, 19.678], [-12.942, 3.633, 19.664], [-8.264, 2.0, 20.749], [-1.318, 2.0, 20.805], [-8.265, 5.28, 20.708], [-1.318, 5.278, 20.656], [-6.155, 1.997, 21.055], [-13.11, 2.002, 21.033], [-6.15, 5.277, 21.031], [-13.131, 5.28, 20.992], [-9.626, 0.357, 20.992], [-2.675, 0.352, 21.0], [-9.632, 3.644, 20.992], [-2.675, 3.645, 21.001], [-4.037, 2.0, 21.275], [-10.991, 1.999, 21.291], [-4.026, 5.277, 21.326], [-11.002, 5.283, 21.267], [-6.344, 0.348, 22.394], [-13.321, 0.342, 22.376], [-6.352, 3.648, 22.391], [-13.315, 3.657, 22.375], [-9.145, 0.335, 23.032], [-2.215, 0.351, 23.068], [-9.153, 3.658, 23.032], [-2.21, 3.652, 23.072], [-11.465, 1.996, 24.088], [-4.498, 2.005, 24.126], [-11.461, 5.274, 24.092], [-4.494, 5.282, 24.152], [-9.34, 1.996, 24.346], [-2.394, 2.005, 24.428], [-9.34, 5.273, 24.422], [-2.373, 5.283, 24.455], [-12.824, 0.353, 24.413], [-5.854, 0.359, 24.444], [-12.821, 3.639, 24.416], [-5.862, 3.644, 24.437], [-7.225, 1.997, 24.668], [-0.266, 2.0, 24.645], [-7.225, 5.285, 24.713], [-0.262, 5.275, 24.767], [-9.539, 0.378, 25.736], [-2.52, 0.366, 25.803], [-9.496, 3.607, 25.744], [-2.541, 3.647, 25.81], [-12.347, 0.345, 26.445], [-5.384, 0.361, 26.491], [-12.325, 3.637, 26.45], [-5.414, 3.66, 26.489]]}}, {"contact_face": "(010)", "contact_strains_percent": [4.2, -1.5], "area_angstrom2": 91.3, "formula": "B24Cd33Pd64Te33", "electron_barrier_eV": 0.24, "hole_barrier_eV": 1.0, "interface_energy_J_per_m2": 0.59, "k_mesh": [4, 2, 1], "largest_force_eV_per_angstrom": 0.035, "relaxation_settled": true, "thickest_mixed_layer_angstrom": 0.5, "contact_atoms": 88, "contact_atoms_over_3.6_angstrom_from_the_semiconductors": 59, "structure_from_the_learned_potential": {"lattice_angstrom": [[4.639, 6.561, 0.0], [-9.278, 6.561, 0.0], [1.228, -3.875, 37.873]], "species": ["Pd", "Pd", "Pd", "Pd", "Pd", "Pd", "B", "B", "B", "B", "B", "B", "Pd", "Pd", "Pd", "Pd", "Pd", "Pd", "Pd", "Pd", "Pd", "Pd", "Pd", "Pd", "Cd", "Cd", "Te", "Pd", "Te", "Te", "Cd", "Pd", "Cd", "Cd", "Te", "Te", "Te", "Cd", "Te", "Te", "Te", "Cd", "Cd", "Cd", "Te", "Te", "Te", "Cd", "Cd", "Cd", "Te", "Te", "Te", "Cd", "Cd", "Cd", "Te", "Te", "Te", "Cd", "Cd", "Cd", "Te", "Te", "Te", "Cd", "Cd", "Cd", "Te", "Te", "Te", "Cd", "Cd", "Cd", "Te", "Te", "Te", "Cd", "Cd", "Cd", "Cd", "Cd", "Te", "Te", "Te", "Cd", "Cd", "Te", "Pd", "Pd", "Te", "Te", "Cd", "Cd", "Pd", "Pd", "Pd", "Pd", "Pd", "Pd", "Pd", "Pd", "Pd", "Pd", "Pd", "Pd", "B", "B", "B", "B", "B", "B", "Pd", "Pd", "Pd", "Pd", "Pd", "Pd", "Pd", "Pd", "Pd", "Pd", "Pd", "Pd", "B", "B", "B", "B", "B", "B", "Pd", "Pd", "Pd", "Pd", "Pd", "Pd", "Pd", "Pd", "Pd", "Pd", "Pd", "Pd", "B", "B", "B", "B", "B", "B", "Pd", "Pd", "Pd", "Pd", "Pd", "Pd"], "cartesian_positions_angstrom": [[-0.626, 8.389, -16.051], [0.99, 4.018, -16.014], [-3.688, 7.249, -15.975], [-5.224, 11.645, -15.933], [-6.728, 6.113, -15.925], [-2.086, 2.791, -15.922], [-0.953, 4.421, -15.146], [-5.6, 7.824, -15.155], [-4.043, 3.371, -15.12], [-2.533, 8.924, -15.11], [-8.672, 6.64, -15.087], [2.155, 5.681, -15.067], [-7.547, 8.357, -14.598], [0.187, 6.057, -14.41], [-4.442, 9.436, -14.401], [-2.864, 4.896, -14.349], [-1.281, 10.444, -14.286], [3.414, 7.155, -14.223], [-2.057, 7.575, -13.706], [0.942, 8.578, -13.696], [2.41, 4.358, -13.547], [-0.5, 3.316, -13.493], [-5.149, 6.758, -13.496], [-7.991, 5.758, -13.376], [-7.623, 8.573, -11.991], [-3.737, 8.642, -11.839], [-0.504, 5.921, -11.817], [-3.182, 5.801, -11.747], [-5.057, 11.23, -11.65], [-5.646, 4.808, -11.664], [-2.527, 3.162, -11.605], [-0.743, 8.706, -11.534], [-4.632, 12.915, -9.311], [-4.496, 6.415, -9.332], [-6.952, 8.004, -9.318], [-2.341, 8.36, -9.219], [-2.135, 1.698, -9.225], [0.087, 6.852, -9.093], [-4.601, 4.913, -6.951], [-4.73, 11.425, -6.925], [0.037, 4.957, -7.001], [-2.338, 9.95, -6.859], [-7.018, 9.743, -7.035], [-2.263, 3.319, -6.899], [-2.32, 8.201, -4.639], [-6.959, 8.201, -4.639], [-2.32, 1.64, -4.639], [-4.639, 6.561, -4.639], [-9.278, 6.561, -4.639], [0.0, 6.561, -4.639], [-4.639, 4.92, -2.32], [-4.639, 11.481, -2.32], [0.0, 4.92, -2.32], [-2.32, 9.841, -2.32], [-6.959, 9.841, -2.32], [-2.32, 3.28, -2.32], [-2.32, 8.201, 0.0], [-6.959, 8.201, 0.0], [-2.32, 1.64, 0.0], [-4.639, 6.561, 0.0], [-9.278, 6.561, 0.0], [0.0, 6.561, 0.0], [-4.639, 4.92, 2.32], [-4.639, 11.481, 2.32], [0.0, 4.92, 2.32], [-2.32, 9.841, 2.32], [-6.959, 9.841, 2.32], [-2.32, 3.28, 2.32], [-2.32, 8.201, 4.639], [-6.959, 8.201, 4.639], [-2.32, 1.64, 4.639], [-4.639, 6.561, 4.639], [-9.278, 6.561, 4.639], [0.0, 6.561, 4.639], [-4.691, 4.93, 6.955], [-4.607, 11.502, 6.989], [0.009, 4.885, 6.945], [-2.33, 9.806, 6.984], [-6.917, 9.884, 6.903], [-2.363, 3.356, 6.876], [-0.008, 0.188, 9.147], [-4.535, 6.578, 9.214], [2.263, 8.271, 9.198], [-2.188, 8.129, 9.291], [-6.901, 8.253, 9.263], [0.104, 6.406, 9.322], [2.379, 3.397, 11.557], [-4.81, 4.866, 11.626], [1.793, 5.994, 11.68], [-5.635, 7.487, 11.715], [-0.579, 4.747, 11.72], [-4.808, 12.282, 11.851], [1.317, 8.804, 11.83], [-2.9, 8.323, 12.016], [-0.258, 6.903, 13.316], [-2.988, 5.65, 13.403], [-4.798, 9.855, 13.401], [-1.808, 10.809, 13.576], [3.109, 7.607, 13.567], [-7.803, 8.52, 13.648], [2.196, 4.889, 14.279], [-0.817, 3.859, 14.293], [-5.421, 7.118, 14.347], [-3.966, 2.854, 14.372], [-3.99, 12.579, 14.399], [-2.481, 8.313, 14.627], [1.066, 3.318, 15.062], [-2.056, 2.308, 15.05], [-6.673, 5.576, 15.083], [-0.504, 7.803, 15.11], [-5.17, 10.976, 15.099], [-3.56, 6.575, 15.14], [-1.605, 6.072, 15.899], [1.412, 7.198, 15.883], [-6.276, 9.365, 15.916], [-4.758, 5.004, 15.948], [-3.244, 10.527, 16.006], [-0.156, 1.763, 15.989], [3.721, 5.549, 16.868], [-0.84, 8.819, 16.938], [0.678, 4.454, 16.845], [-7.088, 6.661, 16.856], [-4.0, 7.679, 16.945], [-2.433, 3.374, 16.853], [0.268, 0.584, 17.658], [-4.346, 3.902, 17.682], [1.808, 6.09, 17.623], [-5.917, 8.266, 17.66], [-2.802, 9.311, 17.638], [-1.246, 4.958, 17.629], [2.987, 7.674, 18.452], [-1.651, 10.961, 18.45], [-0.094, 6.56, 18.457], [1.44, 2.21, 18.446], [-4.733, 9.866, 18.444], [-3.154, 5.478, 18.477], [-3.964, 12.605, 19.416], [0.681, 9.311, 19.416], [2.226, 4.937, 19.373], [-5.53, 7.137, 19.395], [-2.396, 8.235, 19.404], [-0.873, 3.836, 19.376], [-5.142, 10.994, 20.179], [-0.478, 7.698, 20.207], [1.05, 3.325, 20.184], [-6.683, 5.484, 20.212], [-3.6, 6.664, 20.189], [-2.042, 2.24, 20.203], [-0.133, 1.724, 20.99], [-4.728, 5.01, 20.923], [1.445, 7.176, 20.979], [-6.313, 9.398, 21.001], [-3.234, 10.432, 20.955], [-1.674, 6.119, 20.987]]}, "structure_relaxed_in_r2scan": {"lattice_angstrom": [[4.639, 6.561, 0.0], [-9.278, 6.561, 0.0], [1.234, -3.89, 37.866]], "species": ["Pd", "Pd", "Pd", "Pd", "Pd", "Pd", "B", "B", "B", "B", "B", "B", "Pd", "Pd", "Pd", "Pd", "Pd", "Pd", "Pd", "Pd", "Pd", "Pd", "Pd", "Pd", "Cd", "Cd", "Te", "Pd", "Te", "Te", "Cd", "Pd", "Cd", "Cd", "Te", "Te", "Te", "Cd", "Te", "Te", "Te", "Cd", "Cd", "Cd", "Te", "Te", "Te", "Cd", "Cd", "Cd", "Te", "Te", "Te", "Cd", "Cd", "Cd", "Te", "Te", "Te", "Cd", "Cd", "Cd", "Te", "Te", "Te", "Cd", "Cd", "Cd", "Te", "Te", "Te", "Cd", "Cd", "Cd", "Te", "Te", "Te", "Cd", "Cd", "Cd", "Cd", "Cd", "Te", "Te", "Te", "Cd", "Cd", "Te", "Pd", "Pd", "Te", "Te", "Cd", "Cd", "Pd", "Pd", "Pd", "Pd", "Pd", "Pd", "Pd", "Pd", "Pd", "Pd", "Pd", "Pd", "B", "B", "B", "B", "B", "B", "Pd", "Pd", "Pd", "Pd", "Pd", "Pd", "Pd", "Pd", "Pd", "Pd", "Pd", "Pd", "B", "B", "B", "B", "B", "B", "Pd", "Pd", "Pd", "Pd", "Pd", "Pd", "Pd", "Pd", "Pd", "Pd", "Pd", "Pd", "B", "B", "B", "B", "B", "B", "Pd", "Pd", "Pd", "Pd", "Pd", "Pd"], "cartesian_positions_angstrom": [[-0.649, 8.428, -16.051], [0.97, 4.043, -16.029], [-3.688, 7.288, -15.97], [-5.229, 11.637, -15.903], [-6.746, 6.128, -15.942], [-2.107, 2.823, -15.937], [-0.977, 4.439, -15.141], [-5.613, 7.823, -15.15], [-4.056, 3.38, -15.113], [-2.542, 8.94, -15.085], [-8.676, 6.659, -15.083], [2.146, 5.685, -15.058], [-7.554, 8.374, -14.599], [0.166, 6.075, -14.408], [-4.467, 9.442, -14.376], [-2.891, 4.919, -14.353], [-1.298, 10.454, -14.26], [3.414, 7.183, -14.238], [-2.066, 7.574, -13.692], [0.962, 8.57, -13.711], [2.374, 4.384, -13.534], [-0.489, 3.304, -13.522], [-5.134, 6.709, -13.531], [-8.003, 5.766, -13.38], [-7.662, 8.536, -11.992], [-3.734, 8.63, -11.837], [-0.49, 5.907, -11.822], [-3.174, 5.784, -11.743], [-5.06, 11.204, -11.66], [-5.619, 4.775, -11.653], [-2.497, 3.149, -11.628], [-0.7, 8.687, -11.517], [-4.606, 12.893, -9.335], [-4.458, 6.38, -9.35], [-6.923, 7.984, -9.308], [-2.332, 8.357, -9.206], [-2.096, 1.69, -9.22], [0.107, 6.875, -9.137], [-4.597, 4.907, -6.938], [-4.728, 11.427, -6.918], [0.044, 4.979, -7.013], [-2.341, 9.947, -6.872], [-7.023, 9.742, -7.05], [-2.253, 3.321, -6.916], [-2.32, 8.201, -4.639], [-6.959, 8.201, -4.639], [-2.32, 1.64, -4.639], [-4.639, 6.561, -4.639], [-9.278, 6.561, -4.639], [0.0, 6.561, -4.639], [-4.639, 4.92, -2.32], [-4.639, 11.481, -2.32], [0.0, 4.92, -2.32], [-2.32, 9.841, -2.32], [-6.959, 9.841, -2.32], [-2.32, 3.28, -2.32], [-2.32, 8.201, 0.0], [-6.959, 8.201, 0.0], [-2.32, 1.64, 0.0], [-4.639, 6.561, 0.0], [-9.278, 6.561, 0.0], [0.0, 6.561, 0.0], [-4.639, 4.92, 2.32], [-4.639, 11.481, 2.32], [0.0, 4.92, 2.32], [-2.32, 9.841, 2.32], [-6.959, 9.841, 2.32], [-2.32, 3.28, 2.32], [-2.32, 8.201, 4.639], [-6.959, 8.201, 4.639], [-2.32, 1.64, 4.639], [-4.639, 6.561, 4.639], [-9.278, 6.561, 4.639], [0.0, 6.561, 4.639], [-4.685, 4.936, 6.95], [-4.589, 11.514, 6.991], [0.026, 4.89, 6.942], [-2.325, 9.801, 7.0], [-6.9, 9.891, 6.916], [-2.357, 3.362, 6.883], [0.044, 0.212, 9.167], [-4.499, 6.552, 9.252], [2.316, 8.291, 9.168], [-2.144, 8.099, 9.264], [-6.837, 8.248, 9.266], [0.188, 6.399, 9.347], [2.433, 3.366, 11.593], [-4.816, 4.776, 11.627], [1.76, 5.935, 11.719], [-5.584, 7.451, 11.708], [-0.603, 4.728, 11.684], [-4.84, 12.288, 11.83], [1.31, 8.738, 11.821], [-2.887, 8.264, 12.014], [-0.263, 6.832, 13.381], [-3.007, 5.64, 13.401], [-4.762, 9.84, 13.438], [-1.832, 10.819, 13.587], [3.097, 7.599, 13.567], [-7.818, 8.496, 13.64], [2.168, 4.9, 14.306], [-0.816, 3.866, 14.266], [-5.419, 7.144, 14.361], [-3.965, 2.862, 14.35], [-4.014, 12.574, 14.367], [-2.502, 8.322, 14.629], [1.058, 3.302, 15.053], [-2.058, 2.314, 15.042], [-6.685, 5.596, 15.066], [-0.517, 7.819, 15.111], [-5.183, 10.962, 15.097], [-3.566, 6.573, 15.129], [-1.622, 6.077, 15.916], [1.408, 7.226, 15.89], [-6.298, 9.359, 15.916], [-4.774, 4.994, 15.93], [-3.255, 10.551, 16.03], [-0.172, 1.785, 15.997], [3.704, 5.585, 16.828], [-0.854, 8.831, 16.935], [0.669, 4.46, 16.832], [-7.113, 6.682, 16.823], [-4.019, 7.686, 16.935], [-2.431, 3.387, 16.847], [0.255, 0.591, 17.661], [-4.346, 3.903, 17.67], [1.802, 6.097, 17.615], [-5.93, 8.256, 17.667], [-2.818, 9.326, 17.644], [-1.248, 4.969, 17.64], [2.981, 7.67, 18.464], [-1.648, 10.969, 18.458], [-0.094, 6.563, 18.451], [1.444, 2.192, 18.472], [-4.75, 9.873, 18.435], [-3.165, 5.483, 18.477], [-3.97, 12.592, 19.402], [0.677, 9.318, 19.411], [2.221, 4.929, 19.364], [-5.521, 7.144, 19.398], [-2.407, 8.211, 19.373], [-0.873, 3.842, 19.378], [-5.148, 10.985, 20.169], [-0.482, 7.706, 20.186], [1.048, 3.32, 20.196], [-6.69, 5.498, 20.204], [-3.593, 6.647, 20.204], [-2.055, 2.254, 20.203], [-0.148, 1.742, 21.005], [-4.742, 5.01, 20.929], [1.433, 7.19, 20.986], [-6.32, 9.423, 21.038], [-3.237, 10.426, 20.955], [-1.674, 6.132, 21.002]]}}], "notes_on_the_results": {"notes": ["the search could add or remove atoms at the chemical potentials given, as if from a reservoir, and the interface energy includes what that gained; had the two crystals been their only source, with pure elements left over, the same cells would give 0.82 J/m², or less if those elements reacted in turn", "the calculated gap is 0.2 to 0.4 eV narrower than the measured one"]}, "run_times": ["structure search with the learned potential PET-MAD, 4 runs (110 to 186 atoms): 401 to 1,047 s each on 16 vCPUs (AMD EPYC, Intel Xeon).", "r²SCAN relaxation in our DFT code, 2 runs (110 to 154 atoms): 157 to 385 s each on 16 vCPUs (AMD EPYC).", "r²SCAN single point in our DFT code (110 atoms): 820 s on 16 vCPUs (AMD EPYC).", "r²SCAN relaxation in our DFT code (186 atoms): 152 s on 60 vCPUs (AMD EPYC).", "r²SCAN single point in our DFT code (186 atoms): 280 s on 60 vCPUs (Intel Xeon).", "r²SCAN single point in our DFT code (154 atoms): 245 s on 16 vCPUs (AMD EPYC)."]}